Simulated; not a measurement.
{"formula": "MgCoF5", "space_group": "Immm", "property": "orbital make-up of the electronic states", "method": {"name": "r²SCAN+U (U = 2.3 eV on Co), with Löwdin's projections of the states", "program": "our DFT code", "known_error": "In our tests on eleven compounds of Cr to Ni, VASP's U, which acts on other orbitals than our DFT code's, gave the d states 1 to 9 points more of the valence edge, in one made the lowest empty state another band's, and moved the d states' centre up by up to 0.4 eV and the anion's p down by up to 0.6 in the five where those were compared, while another choice of orbitals often changes a share by 10 to 60% of itself."}, "notes": ["Our DFT code projects the states on free atoms' orbitals, made orthogonal by Löwdin's method, and our own script averages over energy, so counts and shares are approximate.", "A shell's centre is the mean energy of the middle 80% of its filled states, over all its element's atoms, and its marks are the means around their 10% and 90% points. Its count includes its share of the bonds, so a formally empty shell has one too.", "What a shell has below the lowest energy that is counted, as in the 2s bands of N, O and F, is left out, so its count can be short.", "Energies are from the valence-band top, and states are counted down to −12 eV. A shell may have gaps between its marks, so its centre is a mean and needn't be a level. Weight in a distant band can pull a mark far out, and the centre too.", "The U lowers the filled states of the shell that it acts on and raises the empty ones, so these figures depend on its size.", "The shares of the highest filled and the lowest empty state are means over any states that are degenerate with them. Those within 0.3 eV can differ, since a flatter band nearby can outweigh that state.", "The rest of the states lies in shells that aren't named, such as most elements' outer s, or in no orbital, as between the atoms. Most metals' empty p shells aren't projected on, so their neighbours' counts and shares take in part of that weight.", "The remaining notes are on the crystal's structure and ground state.", "In our tests on five chlorides and bromides, the gap in r²SCAN with a U was up to 1.5 eV too narrow. We have tested no fluoride, whose gap may be several eV too narrow.", "r²SCAN+U can choose the wrong magnetic order, or give one to a crystal that really has none."], "caution": "The crystal's structure or ground state is in some doubt; see the notes after the results.", "structure": {"cell": {"a": 3.701, "b": 6.299, "c": 7.527}, "sites": [["Mg", "2a", 0, 0, 0], ["Co", "2c", 0.5, 0.5, 0], ["F", "2d", 0.5, 0, 0.5], ["F", "4h", 0, 0.3092, 0.5], ["F", "4i", 0, 0, 0.2528]], "relaxed_in": "r²SCAN+U (U = 2.3 eV on Co)", "starting_structure": "a calculated one from the Alexandria database"}, "values": {"filled_shells": {"Co 3d": {"electrons_per_atom": 6.6, "centre_eV": -4.13, "lower_mark_eV": -6.6, "upper_mark_eV": -0.3}, "F 2p": {"electrons_per_atom": 5.7, "centre_eV": -2.14, "lower_mark_eV": -4.5, "upper_mark_eV": -0.8}}, "shares_within_0.3_eV_of_the_valence_band_top_percent": {"F 2p": 54, "Co 3d": 44, "the rest": 2}, "shares_within_0.3_eV_of_the_conduction_band_bottom_percent": {"Co 3d": 88, "F 2p": 11}, "shares_of_the_highest_filled_state_percent": {"F 2p": 77, "Co 3d": 22, "the rest": 1}, "shares_of_the_lowest_empty_state_percent": {"Co 3d": 90, "F 2p": 10, "the rest": 1}}, "ground_state": {"method": "r²SCAN+U", "program": "our DFT code", "energy_above_hull_meV_per_atom": 87, "magnetic_order": "antiferromagnetic"}, "repeats": [{"of": "the analysis of the shells", "report": ["Our own script projected VASP's r²SCAN+U states of our DFT code's structure on free atoms' orbitals, made orthogonal by Löwdin's method, so counts and shares are approximate.", "VASP can't search for the lowest filling of the d orbitals, so it was started from the one that our DFT code found, and kept that.", "Filled states per atom, of the shells that this analysis covers, with their centre, and in brackets their mean energies around the 10% and the 90% mark: Co 3d, 6.6 electrons at −4.05 eV (−6.58 to −0.26); F 2p, 5.7 electrons at −2.25 eV (−4.61 to −0.86).", "Energies are from the valence-band top, and states are counted down to −12 eV. A shell may have gaps between its marks, and a little weight in a distant band can pull either one far out.", "VASP's U acts on other orbitals than our DFT code's. In our tests on eleven crystals it gave the metal's d states 1 to 9 percentage points more of the valence edge, and in one the lowest empty state was another band's. It put the d states' centre up to 0.4 eV higher in the five where that was compared, and in two of those the anion's p centre 0.3 to 0.6 eV lower."]}, {"of": "the analysis of the band edges", "report": ["Our own script projected VASP's r²SCAN+U states of our DFT code's structure on free atoms' orbitals, made orthogonal by Löwdin's method, so counts and shares are approximate.", "VASP can't search for the lowest filling of the d orbitals, so it was started from the one that our DFT code found, and kept that.", "States within 0.3 eV of the valence-band top: 51% Co 3d and 47% F 2p. The highest filled state itself is 67% Co 3d and 32% F 2p.", "States within 0.3 eV of the conduction-band bottom: 88% Co 3d and 11% F 2p. The lowest empty state itself is 90% Co 3d and 10% F 2p.", "The analysis covers only Co 3d and F 2p, so any other shell, such as the s of Mg and Co, counts among the other orbitals, however large its part.", "VASP's U acts on other orbitals than our DFT code's. In our tests on eleven crystals it gave the metal's d states 1 to 9 percentage points more of the valence edge, and in one the lowest empty state was another band's. It put the d states' centre up to 0.4 eV higher in the five where that was compared, and in two of those the anion's p centre 0.3 to 0.6 eV lower."]}], "notes_on_the_results": {"notes": ["The remaining notes are on the crystal's structure and ground state.", "Another structure of this formula, one built by analogy with a form of ZnCoF₅, in space group P-1, lies 52 meV per atom below the crystal.", "The electrons with a U may settle in several states, and this is the lowest that a search found in this cell."]}, "run_times": {"this_property": ["Our DFT code, r²SCAN+U single point with density of states (14 atoms, 100 k-points, 1,296-point k-mesh for the density of states, spin-polarised): 35 s on 16 vCPUs (Intel Xeon)."]}}